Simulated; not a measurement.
{"formula": "Na2PO2N", "space_group": "Cmc2_1", "property": "refractive index and optical absorption", "method": {"name": "r²SCAN by independent particles, moved to HSE06's gap, without excitons, local fields, phonons or spin–orbit coupling", "program": "dft", "known_error": "In our tests on 54 crystals with direct gaps over 1.2 eV, it missed the refractive index measured below the gap by 3% on average, while Abbe numbers were about a quarter too high, and absorption near the edge was often only half the measured."}, "notes": ["The remaining notes are on the crystal's structure and ground state.", "The gap in r²SCAN is typically 20 to 30% too narrow, by our tests."], "structure": {"cell": {"a": 10.107, "b": 6.087, "c": 4.863}, "sites": [["Na", "8b", 0.162, 0.1577, 0], ["P", "4a", 0, 0.3581, 0.4662], ["O", "8b", 0.1246, 0.2149, 0.525], ["N", "4a", 0, 0.4146, 0.1386]], "relaxed_in": "r²SCAN", "starting_structure": "a calculated one, made by putting other elements into a structure from the Materials Project or the Crystallography Open Database and relaxing it with the learned potential PET-OMat"}, "values": {"refractive_index_at_long_wavelengths": 1.6, "electronic_permittivity": 2.57, "refractive_index_at_589_nm": 1.62, "refractive_index_at_589_nm_by_polarisation": {"along a": 1.59, "along b": 1.62, "along c": 1.64}, "birefringence_at_long_wavelengths": 0.044, "birefringence_at_589_nm": 0.048, "abbe_number": 59, "onset_of_direct_absorption_at_1_per_μm_eV": 6.68, "onset_above_band_gap_eV": 1.38, "onset_of_direct_absorption_at_10_per_μm_eV": 7.52, "direct_absorption_at_589_nm_per_μm": 0, "efficiency_of_an_ideal_solar_cell_0.5_μm_thick_by_direct_absorption_percent": 0.0}, "ground_state": {"method": "r²SCAN", "program": "dft", "energy_above_hull_meV_per_atom": 0, "magnetic_order": "none"}, "notes_on_the_results": {"notes": ["Every transition is moved up by 1.01 eV, which makes the least direct gap 5.39 eV, as in HSE06. The band gap in HSE06 is 5.30 eV, and without phonons nothing is absorbed between the two.", "The transition across r²SCAN's least direct gap, at Γ, is forbidden or nearly so: its Kane energy 2|p|²/m is under 0.01 eV. The first transition at that point whose mean Kane energy is 1 eV or more lies 1.70 eV higher.", "Direct absorption that is under 1 per μm, but can still matter in a thick piece, begins at the least direct gap of 5.39 eV.", "Some polarisation reaches 1 per μm at 6.47 eV, and at 6.98 eV all of them do, a spread of 0.50 eV. By axis, it is first reached at 6.73 eV along a, 6.98 eV along b and 6.47 eV along c.", "Up to 12 eV, the mean ε₂, smoothed by 0.1 eV, has peaks of 2.5 at 8.7 eV, 2.6 at 10.4 eV and 3.2 at 11.5 eV.", "The onsets share the error of HSE06's gap. In our tests on crystals other than halides to which it gave 4 to 6 eV, HSE06 missed 14 measured band gaps by 0.4 eV on average, nearly always too narrow, and 28 edges of absorption by as much, either way."]}, "run_times": {"this_property": ["HSE06 single point with band energies (12 atoms, 36 k-points, bands at 5 k-points): 11 s on 16 vCPUs (AMD EPYC).", "r²SCAN single point with independent-particle optics (12 atoms, 120 k-points, 60-point k-mesh for the optics, 74 bands, k·p interpolation between the k-points): 40 s on 4 vCPUs (Intel Xeon).", "r²SCAN single point with independent-particle optics (12 atoms, 120 k-points, 1 k-point for the optics, 21 empty bands): 24 s on 4 vCPUs (Intel Xeon).", "Together these used 7.2 vCPU-minutes."]}}